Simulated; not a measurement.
{"formula": "RhSn", "space_group": "P6_3/mmc", "property": "relaxed structure and formation energy", "method": {"name": "r²SCAN", "program": "dft", "known_error": "On alloys and other crystals with few anions or none in our tests, it missed measured formation enthalpies by 0.05 eV per atom and volumes by 1.5% on average. Its competing phases and elements may have used any of our builds. Put on one zero, their energies agreed within 0.13 meV per atom in nine of ten, but about one magnetic run in fifty ended in another state."}, "notes": ["A learned potential took the relaxation's first steps, and DFT finished it. No distortion of lower symmetry was looked for, except any that an order of spins or orbitals brings, so the crystal may be unstable against one.", "The values with spin–orbit coupling rest on a further run, with no atom moved. All the others leave it out.", "The hull is built from a list of measured and predicted phases of these elements, in the same method. Most of those were relaxed by a learned potential and then loosely by DFT, which in a few left the potential's cell as it was.", "In our tests the cohesive energies of 22 transition metals missed by 0.4 eV per atom on average, and a compound carries its elements' errors in proportion.", "The states at the Fermi level are averaged over about 0.1 eV.", "The formation energy is relative to fcc Rh and grey Sn.", "r²SCAN puts grey tin, the reference for Sn, about 0.1 eV per atom too far below white tin, the metal (against the real difference in Mehl et al., arXiv:2010.07168). So a metal's formation energy can be about 0.1 eV too high for each Sn atom, as our fit to measured intermetallics also finds, with a wide scatter. That changes its energy above the hull only where elemental Sn is a competing phase."], "structure": {"cell": {"a": 3.915, "c": 5.738}, "sites": [["Rh", "2a", 0, 0, 0], ["Sn", "2c", "1/3", "2/3", 0.25]], "relaxed_in": "r²SCAN", "before_relaxation": {"source": "a calculated one from the Alexandria database", "space_group": "P6_3/mmc", "cell": {"a": 3.939, "c": 5.808}, "sites": [["Rh", "2a", 0, 0, 0], ["Sn", "2c", "1/3", "2/3", 0.25]]}}, "values": {"formation_energy_eV_per_atom": -0.478, "energy_above_hull_meV_per_atom": 11, "cohesive_energy_eV_per_atom": 4.83, "band_gap_eV": 0.0, "states_at_fermi_level_per_eV_per_atom": 0.36, "unenhanced_sommerfeld_coefficient_mJ_per_K2_per_mol_of_atoms": 0.84, "density_g_per_cm3": 9.66, "volume_Å3_per_atom": 19.04, "magnetic_order": "none", "formation_energy_with_spin_orbit_eV_per_atom": -0.473, "band_gap_with_spin_orbit_eV": 0.0, "states_at_fermi_level_with_spin_orbit_per_eV_per_atom": 0.36, "dimensions_of_bonding": 3, "is_polar": false, "nearest_neighbours_Å": {"Rh–Sn": 2.68}, "neighbours": {"Rh": "6 Sn at 2.68 Å and 2 Rh at 2.87 Å", "Sn": "6 Rh at 2.68 Å [distorted trigonal prism]"}, "shortest_distances_of_other_pairs_Å": {"Sn–Sn": 3.65}, "lowest_mixture_of_other_formulas": [{"formula": "Rh5Sn7", "space_group": "I4mm", "share_of_atoms": 0.6, "formation_energy_eV_per_atom": -0.453, "structure_is_by_analogy": true}, {"formula": "Rh5Sn3", "space_group": "Pbam", "share_of_atoms": 0.4, "formation_energy_eV_per_atom": -0.398, "structure_is_by_analogy": true}], "energy_above_that_mixture_meV_per_atom": -46}, "measured": ["Measured on SnRh (P213): volume 16.92 Å³/atom (diffraction).", "Measured on SnRh (P213): volume 16.90 Å³/atom (diffraction)."], "notes_on_the_results": {"notes": ["The crystal lies 11 meV per atom above another structure of this formula, one built by analogy with a form of RhGe, in space group Pnma. That structure has a formation energy of −0.488 eV per atom and 18.8 Å³ per atom, and is listed with 8 atoms in its primitive cell. On its own mesh of k-points, that structure's gap is zero in r²SCAN.", "Another structure of this formula, a measured one (COD 1538742) in space group P2_13, lies 16 meV per atom above the crystal.", "The relaxed crystal is itself among the listed phases, one built by analogy with a form of IrSn.", "No lower state came from starting with parallel spins."]}, "run_times": {"relaxation_and_ground_state": ["The learned potential PET-MAD, first guess at the structure, which DFT may not use (4 atoms): 9 s on 4 vCPUs (Intel Xeon).", "r²SCAN single point, 4 runs (4 atoms): from 6 s (486 k-points, light settings) to 10 s (486 k-points, spin-polarised, light settings) on 4 vCPUs (Intel Xeon), summing to 32 s.", "r²SCAN relaxation (4 atoms, 700 k-points, 5 steps): 11 s on 4 vCPUs (Intel Xeon).", "r²SCAN relaxation (4 atoms, 3,468 k-points, 4 steps): 11 s on 16 vCPUs (Intel Xeon).", "r²SCAN single point with band energies (4 atoms, 700 k-points, bands at 251 k-points): 9 s on 4 vCPUs (Intel Xeon).", "r²SCAN single point with density of states (4 atoms, 2,250 k-points): 17 s on 4 vCPUs (Intel Xeon).", "r²SCAN+SOC single point with density of states (4 atoms, 2,250 k-points): 22 s on 16 vCPUs (Intel Xeon).", "Together these used 14 vCPU-minutes."]}}